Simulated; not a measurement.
{"formula": "La5Ge2Si", "space_group": "I4/mcm", "property": "magnetic moments under pressure", "method": {"name": "r²SCAN, from cells of slightly less and more volume with the shape and atoms relaxed, at 0 K", "program": "dft", "known_error": "In our tests of r²SCAN on three strongly magnetic metals, the net moment's fall with pressure was within 12% of the measured one in two of them, but three times too small in YFe₂, and in 29 crystals whose d ln m/d ln V was 1 or more, another meta-GGA found no magnetic order in half, and typically differed by a factor of two in the rest."}, "notes": ["The remaining notes are on the crystal's structure and ground state.", "r²SCAN can give a metal moments that are too large, or that the real one lacks, and can choose the wrong order."], "values": {"log_moment_slope_with_log_volume": 1.49, "hydrostatic_bulk_modulus_GPa": 50.8}, "structure": {"cell": {"a": 8.117, "c": 13.987}, "sites": [["La", "4c", 0, 0, 0], ["La", "16l", 0.1756, 0.6756, 0.1486], ["Ge", "8h", 0.3795, 0.8795, 0], ["Si", "4a", 0, 0, 0.25]], "relaxed_in": "r²SCAN", "starting_structure": "a calculated one from the Alexandria database"}, "ground_state": {"method": "r²SCAN", "program": "dft", "energy_above_hull_meV_per_atom": 43, "magnetic_order": "ferromagnetic"}, "notes_on_the_results": {"notes": ["With 2% less and more volume (steps of 0.02 in ln V), and the shape and atoms relaxed, in the same magnetic order, the pressure changes by +1.06 and −0.97 GPa, which is a bulk modulus of 50.8 GPa. Each 1% of volume changes a by 0.24% and c by 0.52%.", "The integral of the spin density's size, which is 0.23 μB per atom, changes by −3.66% when squeezed and by +2.29% when stretched, so d ln m/d ln V is 1.49. The net moment changes by −0.054 and +0.030 μB per formula unit."]}, "run_times": {"this_property": ["r²SCAN relaxation in a fixed cell, 5 runs (16 atoms, 200 k-points, spin-polarised): from 36 s to 1.8 min (both of those: 3 steps) on 16 vCPUs, summing to 5.8 min."]}}